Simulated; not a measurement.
{"subject": "Diffusion of one Sb adatom at a B step (with a triangular microfacet) of Hf(0001)", "series": ["Adatoms at a B step (with a triangular microfacet) of Hf(0001), in which the adatom changes", "Sb adatoms at a B step (with a triangular microfacet) of metals' close-packed faces, in which the substrate's metal changes"], "substrate": "The cell has Hf₁₀₈ and one adatom, in 9.48 × 22.45 Å at 90°, and is 26.1 Å high. It was cut from the hcp crystal (a = 3.160 Å in PBEsol, and r²SCAN+rVV10's c/a of 1.577), with close-packed rows along x, and its lowest 54 atoms are held. The slab is the vicinal (1 0 -1 8) face, whose straight steps have no kinks and lie only four or five rows apart. The clean slab was relaxed in each semilocal method, also from one random shake, which found nothing lower by over 0.02 eV. No other reconstruction was tried, whatever the real face does.", "method": {"PBEsol": "Plane-wave PAW in the DFT code, with a cutoff of 420 eV (the middle of a smooth one), 4 × 2 k-points shifted off Γ, Gaussian smearing of 0.15 eV extrapolated to zero, and a dipole correction. Sites and saddles were run without spin, unless a test of each found a lower magnetic state. Each site and saddle is converged to 0.03 eV/Å on DFT's own forces, and each saddle's DFT curvature along its path is negative or nearly zero, unless a doubt says otherwise. Forces had an SCF tolerance of 1e-6 eV an atom, which is looser than the default. Each energy had the default, and the program's search for lower electronic states. In a magnetic slab that search keeps the order of the slab's moments.", "r²SCAN+rVV10": "Converged in the same way at its own lattice constant (+0.8%), with a cutoff of 450 eV. Its points began at PBEsol's, and it had no search of its own for other sites or paths.", "RPBE": "Converged in the same way at its own lattice constant (+2.3%), with a cutoff of 420 eV. Its points began at PBEsol's, and it had no search of its own for other sites or paths.", "search": "The learned potential PET-MAD-S v1.6.0 and then PET-OMAD-S v1.0.0, corrected to this case's 45 PBEsol points, proposed the structures. From 23 unlike places it found 9 sites and traced 8 paths between sites, and 3 exchanges with one surface atom, of which DFT followed the lowest if it came within about 0.6 eV of the hops. Every energy here is DFT's, but which sites a saddle joins, and the stability of each point in other directions, rest on that corrected potential.", "left_out": "The energies have no zero-point or thermal part, and no spin–orbit coupling. The cell is neutral, and the surface has no defects but those named."}, "known_errors": ["Against 5 measured barriers along steps, r²SCAN+rVV10's median error is 35% (0.27 eV), and against 10 measured Ehrlich–Schwoebel barriers it is 0.15 eV (120% of their mean size), with 0.68 eV the worst. PBEsol's are 39% and 136%, and RPBE's 30% and 98%. Always guessing the median measured value would err by 18% and 0.05 eV (44%), so both miss our marks. It was noticed afterwards that one measured descent probably counts from a trap at the step's brink. Counted so, r²SCAN+rVV10's median error falls to 0.10 eV (85%), which still misses. Real steps have kinks, at which descent can be easier. On flat faces, mostly of metals, r²SCAN+rVV10's barriers have a median error of 26% against 87 measurements, which misses our mark of 20%.", "Against 26 measured adsorption energies of metal atoms, nearly all on metals, r²SCAN+rVV10's median error is 26% (0.53 eV; always guessing the measured median gives 15%), and it binds too strongly in 21. That misses our mark of 10%.", "A harder search from other starts, begun on another potential, was made for 7 random cases of this sort (1 slower one had not ended, and may do worse). It changed none of 27 barriers by over 0.03 eV, and 1 more had a value in only one of the searches. Rearranged structures are only met by chance, and it met one over 0.1 eV below the usual search's lowest in none of those cases.", "In 4 random cases at steps, one more layer with a finer k-mesh and more vacuum changed barriers by a mean of 0.02 eV (4% of their mean size) and at most 0.05 eV, and adsorption energies by a mean of 0.01 eV (1% or less of their mean size) and at most 0.01 eV. It changed one case's Ehrlich–Schwoebel barriers by more, from +0.09 to -0.06 eV by a hop, and from -0.07 to -0.16 by exchange. Wider terraces weren't tried. "], "meanings": "An adsorption energy is from the clean slab and the free atom, and is negative where the atom binds. The terrace's hop runs along the step, between the first and second rows behind the edge's own. A barrier for descending counts from the lowest site at the brink, or from the terrace's if the brink has none. An Ehrlich–Schwoebel barrier is the descent's saddle less that of the terrace's hop. In an exchange the adatom takes the place of an atom of the edge, and pushes it out to the step's foot. Exchange on the terrace and along the foot isn't covered, though on some (100) faces it is the terrace's easier move.", "doubts": ["Some of these results are doubtful; see the notes after them."], "energies_eV": {"barrier for hopping on the terrace": {"PBEsol": 0.097, "r²SCAN+rVV10": 0.091, "RPBE": 0.122}, "barrier for hopping along the step's foot": {"PBEsol": 0.401, "r²SCAN+rVV10": 0.515, "RPBE": 0.374}, "barrier for descending by a hop": {"PBEsol": 0.698, "r²SCAN+rVV10": 0.666, "RPBE": 0.598}, "Ehrlich–Schwoebel barrier, by a hop": {"PBEsol": 0.679, "r²SCAN+rVV10": 0.642, "RPBE": 0.548}, "barrier for descending by exchange": {"PBEsol": 0.089, "r²SCAN+rVV10": 0.112, "RPBE": 0.167}, "Ehrlich–Schwoebel barrier, by exchange": {"PBEsol": 0.07, "r²SCAN+rVV10": 0.088, "RPBE": 0.117}, "energy at the step's foot, from the terrace": {"PBEsol": -0.782, "r²SCAN+rVV10": -0.822, "RPBE": -0.605}, "adsorption energy at the step's foot": {"PBEsol": -5.413, "r²SCAN+rVV10": -5.418, "RPBE": -4.522}}, "agreement_between_methods": ["The barrier for hopping along the step's foot spans 0.141 eV among these 3 methods, or 33% of their mean size.", "The adsorption energy at the step's foot spans 0.896 eV among these 3 methods, or 18% of their mean size.", "Of descent by a hop and descent by exchange, descent by exchange is lower in PBEsol, r²SCAN+rVV10 and RPBE.", "They agree on the sign of each energy that more than one of them gives."], "rates_per_second": {"about": "At 25, 100, 250 and 400 °C, for crossing one copy of that saddle from the site that its barrier counts from, by transition-state theory with no tunnelling or recrossing. Every method takes PBEsol's prefactors, which treat the adatom alone, on a held slab, as a quantum harmonic oscillator. The prefactors haven't been checked against measurements, and an error of 0.1 eV in a barrier changes a rate 49-fold at 25 °C and 5.6-fold at 400 °C.", "hopping on the terrace": {"prefactor": "1.7e12, 1.7e12, 1.7e12, 1.7e12 (from vibrations of 1.9, 2.0 and 4.2 THz at the site, and 2.3 and 4.0 THz across the saddle)", "note": "The barrier is under 3 kT from 100 °C in r²SCAN+rVV10, and from 250 °C in PBEsol and RPBE. The motion is then no longer by separate hops, and the rate is only a scale.", "PBEsol": "3.9e10, 8.4e10, 2.0e11, 3.2e11", "r²SCAN+rVV10": "5.0e10, 1.0e11, 2.3e11, 3.6e11", "RPBE": "1.5e10, 3.8e10, 1.1e11, 2.1e11", "fastest_over_slowest": "3.3, 2.6, 2, 1.7"}, "hopping along the step's foot": {"prefactor": "2.1e12, 2.1e12, 2.1e12, 2.1e12 (from vibrations of 2.5, 3.4 and 3.6 THz at the site, and 3.3 and 4.3 THz across the saddle)", "PBEsol": "3.5e5, 8.1e6, 2.9e8, 2.1e9", "r²SCAN+rVV10": "4.1e3, 2.3e5, 2.3e7, 2.9e8", "RPBE": "1.0e6, 1.9e7, 5.2e8, 3.3e9", "fastest_over_slowest": "2.4e2, 80, 23, 11"}, "descending by a hop": {"prefactor": "1.1e12, 1.1e12, 1.1e12, 1.1e12 (from vibrations of 1.8, 1.9 and 4.3 THz at the site, and 3.1 and 4.3 THz across the saddle)", "PBEsol": "1.8e0, 4.1e2, 2.1e5, 6.6e6", "r²SCAN+rVV10": "6.1e0, 1.1e3, 4.2e5, 1.1e7", "RPBE": "8.6e1, 9.2e3, 1.9e6, 3.7e7", "fastest_over_slowest": "49, 22, 9.2, 5.6"}, "descending by exchange": {"prefactor": "1.7e12, 1.7e12, 1.7e12, 1.7e12 (assumed to be that for hopping on the terrace, so these rates may be tenfold off or more)", "note": "The barrier is under 3 kT from 100 °C in PBEsol, and from 250 °C in r²SCAN+rVV10, and from 400 °C in RPBE. The motion is then no longer by separate hops, and the rate is only a scale.", "PBEsol": "5.4e10, 1.1e11, 2.4e11, 3.7e11", "r²SCAN+rVV10": "2.2e10, 5.2e10, 1.4e11, 2.5e11", "RPBE": "2.6e9, 9.5e9, 4.2e10, 9.6e10", "fastest_over_slowest": "21, 11, 5.6, 3.8"}}, "sites_and_saddles_in_PBEsol": {"terrace site": {"nearest_neighbours_A": "1 Hf at 2.88, 1 Hf at 2.89, 1 Hf at 2.90", "distance_beyond_the_edge's_row_A": -4.37, "height_over_the_edge's_row_A": 2.31, "most_displaced_atom_of_the_slab": "Hf, by 0.07 Å", "adatom's_Hirshfeld_moment_muB": 0.0, "change_in_the_work_function_eV": 0.08, "atoms_around_the_adatom_A": "Sb 0.00 0.00 0.00; Hf -0.02 2.27 -1.77; Hf 1.56 -0.55 -2.37; Hf -1.59 -0.55 -2.36; Hf 3.16 2.21 -1.77; Hf -3.19 2.21 -1.77"}, "saddle on the terrace": {"energy_over_the_terrace_site_eV": 0.097, "nearest_neighbours_A": "1 Hf at 2.84, 1 Hf at 2.86, 1 Hf at 2.98", "distance_beyond_the_edge's_row_A": -3.71, "height_over_the_edge's_row_A": 2.21, "most_displaced_atom_of_the_slab": "Hf, by 0.12 Å", "adatom's_Hirshfeld_moment_muB": 0.0, "change_in_the_work_function_eV": 0.09, "adatom's_rough_share_of_the_motion_along_the_path": 0.72, "atoms_around_the_adatom_A": "Sb 0.00 0.00 0.00; Hf -0.26 -1.31 -2.51; Hf 1.42 1.62 -1.87; Hf -1.80 1.53 -1.81; Hf 2.86 -1.20 -2.34; Hf -0.23 4.11 -1.32; Hf -3.40 -1.23 -2.38"}, "site at the brink": {"energy_over_the_terrace_site_eV": 0.078, "nearest_neighbours_A": "1 Hf at 2.84, 1 Hf at 2.90, 1 Hf at 2.92", "distance_beyond_the_edge's_row_A": -1.59, "height_over_the_edge's_row_A": 2.36, "most_displaced_atom_of_the_slab": "Hf, by 0.06 Å", "adatom's_Hirshfeld_moment_muB": 0.0, "change_in_the_work_function_eV": 0.14, "atoms_around_the_adatom_A": "Sb 0.00 0.00 0.00; Hf 0.03 2.11 -1.90; Hf -1.54 -0.48 -2.41; Hf 1.61 -0.47 -2.40; Hf -3.14 2.08 -1.93; Hf 3.21 2.09 -1.93"}, "saddle of the descent by a hop": {"energy_over_the_terrace_site_eV": 0.776, "nearest_neighbours_A": "1 Hf at 2.75, 1 Hf at 2.76", "distance_beyond_the_edge's_row_A": 1.19, "height_over_the_edge's_row_A": 1.87, "most_displaced_atom_of_the_slab": "Hf, by 0.08 Å", "adatom's_Hirshfeld_moment_muB": 0.0, "change_in_the_work_function_eV": 0.32, "adatom's_rough_share_of_the_motion_along_the_path": 0.93, "atoms_around_the_adatom_A": "Sb 0.00 0.00 0.00; Hf 1.65 -0.75 -2.07; Hf -1.65 -0.75 -2.08; Hf 0.00 -3.38 -2.56; Hf 0.00 0.65 -4.20; Hf 1.58 3.30 -3.53; Hf -1.59 3.30 -3.53"}, "saddle of the descent by exchange": {"energy_over_the_terrace_site_eV": 0.167, "nearest_neighbours_A": "1 Hf at 2.80, 1 Hf at 2.83, 1 Hf at 3.10, 1 Hf at 3.14", "distance_beyond_the_edge's_row_A": -1.04, "height_over_the_edge's_row_A": 1.9, "most_displaced_atom_of_the_slab": "Hf, by 0.83 Å", "adatom's_Hirshfeld_moment_muB": 0.0, "change_in_the_work_function_eV": 0.1, "adatom's_rough_share_of_the_motion_along_the_path": 0.32, "atoms_around_the_adatom_A": "Sb 0.00 0.00 0.00; Hf -0.66 2.26 -1.52; Hf 1.13 -1.35 -2.22; Hf -2.09 -1.10 -2.01; Hf 2.33 1.38 -1.59; Hf -0.51 0.25 -4.12"}, "site at the step's foot": {"energy_over_the_terrace_site_eV": -0.782, "nearest_neighbours_A": "1 Hf at 2.96, 3 Hf at 2.97, 1 Hf at 3.02", "distance_beyond_the_edge's_row_A": 2.57, "height_over_the_edge's_row_A": 0.06, "most_displaced_atom_of_the_slab": "Hf, by 0.11 Å", "adatom's_Hirshfeld_moment_muB": 0.0, "change_in_the_work_function_eV": 0.11, "atoms_around_the_adatom_A": "Sb 0.00 0.00 0.00; Hf -1.63 -2.40 -0.62; Hf 1.63 -2.40 -0.62; Hf 1.59 1.50 -2.02; Hf -1.59 1.50 -2.02; Hf 0.00 -1.16 -2.79"}, "saddle along the step's foot": {"energy_over_the_terrace_site_eV": -0.381, "nearest_neighbours_A": "1 Hf at 2.77, 1 Hf at 2.80, 2 Hf at 3.16", "distance_beyond_the_edge's_row_A": 2.58, "height_over_the_edge's_row_A": -0.06, "most_displaced_atom_of_the_slab": "Hf, by 0.31 Å", "adatom's_Hirshfeld_moment_muB": 0.0, "change_in_the_work_function_eV": 0.05, "adatom's_rough_share_of_the_motion_along_the_path": 0.86, "atoms_around_the_adatom_A": "Sb 0.00 0.00 0.00; Hf 0.00 1.78 -2.12; Hf 0.00 -2.77 -0.38; Hf -1.57 -1.18 -2.48; Hf 1.57 -1.18 -2.48; Hf 3.14 1.49 -1.91; Hf -3.14 1.50 -1.91; Hf 3.17 -2.60 -0.47; Hf -3.17 -2.60 -0.47"}}, "clean_surface": {"work_function_eV": {"PBEsol": 4.03, "r²SCAN+rVV10": 4.02, "RPBE": 3.82}, "largest_Hirshfeld_moment_of_an_atom_muB": {"PBEsol": 0.0, "r²SCAN+rVV10": 0.84, "RPBE": 0.0}}, "free_atom": {"moment_muB": {"PBEsol": 3.0, "r²SCAN+rVV10": 3.0, "RPBE": 3.0}}, "notes_on_the_results": {"doubts": ["For the site at the brink, the program warned in r²SCAN+rVV10 that a lower magnetic order may exist.", "For the site at the brink and saddle of the descent by a hop, the program warned in RPBE that it couldn't rule out a lower magnetic state.", "The clean slab is magnetic in r²SCAN+rVV10 (up to 0.84 μB on an atom), but not in PBEsol and RPBE. That magnetism may be an error of the functional, which its values then carry."]}, "run_times": ["r²SCAN+rVV10 relaxation of a bulk metal in the DFT code (2 atoms): 16 s on 8 vCPUs (AMD EPYC).", "r²SCAN+rVV10 relaxation of a clean slab (108 atoms): 656 s on one H100.", "PBEsol relaxation of a bulk metal in the DFT code (2 atoms): 10 s on 8 vCPUs (AMD EPYC).", "PBEsol relaxation of a clean slab, 2 runs (108 atoms): 37 to 56 s each on one H100.", "search for sites and paths on the learned potential PET-MAD-S v1.6.0 (109 atoms): 289 s on 8 vCPUs (Intel Xeon).", "PBEsol single points that steer the search in the DFT code, 6 runs (109 atoms): 18 to 37 s each on one H100.", "search for sites and paths on the learned potential PET-OMAD-S v1.0.0, corrected to the DFT points so far, 5 runs (109 atoms): 183 to 436 s each on 8 vCPUs (AMD EPYC, Intel Xeon).", "PBEsol points that settle a minimum, and its search for lower states, in the DFT code, 4 runs (109 atoms): 68 to 96 s each on one H100.", "PBEsol points that settle a saddle, and its search for lower states, in the DFT code, 5 runs (109 atoms): 72 to 90 s each on one H100.", "PBEsol single point of a clean slab, with the search for lower states, in the DFT code (108 atoms): 53 s on one H100.", "PBEsol states of a free atom in the DFT code (1 atoms): 12 s on 8 vCPUs (AMD EPYC).", "PBEsol single points for the adatom's vibrations in the DFT code, 6 runs (109 atoms): 40 to 47 s each on one H100.", "r²SCAN+rVV10 single point of a clean slab, with the search for lower states, in the DFT code (108 atoms): 179 s on one H100.", "r²SCAN+rVV10 states of a free atom in the DFT code (1 atoms): 40 s on 8 vCPUs (AMD EPYC).", "r²SCAN+rVV10 points that settle a minimum, and its search for lower states, in the DFT code, 3 runs (109 atoms): 224 to 250 s each on one H100.", "r²SCAN+rVV10 points that settle a saddle, and its search for lower states, in the DFT code, 5 runs (109 atoms): 239 to 425 s each on one H100.", "RPBE relaxation of a bulk metal in the DFT code (2 atoms): 22 s on 8 vCPUs (AMD EPYC).", "RPBE relaxation of a clean slab, 2 runs (108 atoms): 85 to 247 s each on one H100.", "RPBE single point of a clean slab, with the search for lower states, in the DFT code (108 atoms): 235 s on one H100.", "RPBE states of a free atom in the DFT code (1 atoms): 14 s on 8 vCPUs (AMD EPYC).", "RPBE points that settle a minimum, and its search for lower states, in the DFT code, 3 runs (109 atoms): 182 to 283 s each on one H100.", "RPBE points that settle a saddle, and its search for lower states, in the DFT code, 5 runs (109 atoms): 241 to 358 s each on one H100."]}